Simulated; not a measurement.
{"formula": "Cd2Re2O7", "space_group": "Fd-3m", "property": "relaxed structure and ground state", "method": {"name": "r²SCAN+rVV10", "program": "dft", "spin_orbit_shift_from": {"band gap": "r²SCAN+rVV10+SOC", "formation energy": "r²SCAN+rVV10+SOC"}, "in_general": "The crystal is relaxed with density functional theory in a plane-wave PAW code, using r²SCAN+rVV10, with spin. That is r²SCAN, a meta-GGA functional, with the nonlocal rVV10 term for dispersion forces. DFT starts from a learned potential's guess (PET-MAD or PET-OMat) where that lies near the starting structure, and from the starting structure too where the guess goes far. A few collinear magnetic orders are tried wherever a moment survives, and the relaxation keeps the starting symmetry unless such an order lowers it. All this is at 0 K, for perfectly ordered crystals, without zero-point energy, spin–orbit coupling or a Hubbard U.", "caveats": ["The ground state's runs didn't search the filling of the open d or f shell, so a state of lower energy, perhaps with a gap, may have been missed."]}, "caution": "Some of these results are doubtful; see the notes after them.", "values": {"volume_Å3_per_atom": 12.06, "density_g_per_cm3": 8.88, "formation_energy_eV_per_atom": -1.587, "cohesive_energy_eV_per_atom": 5.1, "band_gap_eV": 0.0, "formation_energy_with_spin_orbit_eV_per_atom": -1.58, "band_gap_with_spin_orbit_eV": 0.0, "magnetic_order": "antiferromagnetic", "net_spin_moment_μB_per_formula_unit": 0.0, "largest_atomic_spin_moment_μB": 0.9}, "structure": {"origin_choice": 2, "cell": {"a": 10.199}, "sites": [["Cd", "16c", 0, 0, 0], ["Re", "16d", 0.5, 0.5, 0.5], ["O", "8a", 0.125, 0.125, 0.125], ["O", "48f", 0.4309, 0.125, 0.125]], "relaxed_in": "r²SCAN+rVV10", "starting_structure": "a measured one from the Crystallography Open Database", "before_relaxation": {"space_group": "Fd-3m", "origin_choice": 2, "cell": {"a": 10.219}, "sites": [["Cd", "16c", 0, 0, 0], ["Re", "16d", 0.5, 0.5, 0.5], ["O", "8a", 0.125, 0.125, 0.125], ["O", "48f", 0.4411, 0.125, 0.125]]}}, "measured": ["Measured at an unlisted temperature: a = 10.219 Å (Donohue et al., Inorganic Chemistry 4, 1152, 1965; COD 4344503). The relaxed volume is 0.6% smaller. In the measured cell, the relaxed fractional coordinates put every atom within 0.11 Å of its measured place."], "notes_on_the_results": {"notes": ["Relaxed Cd₂Re₂O₇: space group Fd-3m, 22 atoms in the primitive cell, 12.06 Å³ per atom, 8.88 g/cm³", "Neighbours: Cd has 8 O (2 at 2.21 and 6 at 2.58 Å, the nearest two 180° apart). Re has 6 O at 1.94 Å [ReO₆ octahedron]. O1 has 4 Cd at 2.21 Å. O2 has 2 Re at 1.94 Å (137° apart) and 2 Cd at 2.58 Å. The shortest Cd–Cd distance is 3.61 Å, Cd–Re 3.61 Å and Re–Re 3.61 Å.", "Formation energy: −1.587 eV per atom, from hcp Cd (space group P6_3/mmc), hcp Re (space group P6_3/mmc) and O₂ molecules.", "Magnetism: undecided, since the lowest states are too close to rank with confidence. One has a net moment of 4.0 μB per formula unit, and the results here are for another, which is antiferromagnetic, with no net moment. Spins are opposed in 1/4 of the Re–Re pairs at 3.61 Å. The spins form (111) layers 2.9 Å apart, two up and two down. The moments within atomic spheres, whose radii are about 0.4 of each atom's shortest bond and so grow with it, are Re ±0.90 and ±0.65; O2 ±0.07 and ±0.02 μB.", "This is the lowest state found from six collinear starts. On the structure relaxed from parallel spins, rougher runs with fewer k-points give the states these energies in meV per Re, by the share of Re–Re pairs that are opposed: parallel, 0; this order (1/4 at 3.61 Å and half at 6.24 Å), +1.9; 1/3 at 3.61 Å and 2/3 at 6.24 Å, +24; 2/3 at 3.61 Å and 1/3 at 6.24 Å, +72. With each relaxed and with the full k-points, this state lies 3.7 meV per Re below parallel spins. The list leaves out further states, from +82 up.", "The Re ions lie on a symmetry axis with their d level partly filled, and no run started from a Jahn–Teller distortion that alternates from ion to ion. So r²SCAN+rVV10 could have missed a gap that needs such a distortion, or an order of the orbitals or charges.", "This order strains the crystal by up to 0.2% and shifts atoms by up to 0.05 Å, which is averaged out in the structure above. Before that averaging, 3/4 of Re has 6 O (1 at 1.93, 3 at 1.94 and 2 at 1.95 Å) and 1/4 has 6 O (3 at 1.92 and 3 at 1.93 Å).", "Band gap (r²SCAN+rVV10): none, so it is a metal. The density of states at the Fermi level, averaged over about 0.1 eV, is 0.24 per eV per atom.", "In r²SCAN+rVV10 it is a metal with spin–orbit coupling and without it. The coupling lowers the density of states at the Fermi level by 0.01 per eV per atom, to 0.23.", "Spin moments in μB with the coupling (and without it, on the same k-mesh), given without their signs, and started from the ground state's own along c: Re 0.61 to 0.85 (0.64 to 0.90). Orbital moments aren't counted.", "In r²SCAN+rVV10 the coupling raises the formation energy by 0.007 eV per atom, to −1.580."]}, "run_times": {"this_calculation": ["r²SCAN+rVV10 single point, 3 runs (22 atoms, 4×4×4 k-mesh): from 5 s (light settings) to 16 s (spin-polarised) on 4 vCPUs (AMD EPYC), summing to 28 s.", "r²SCAN+rVV10 single point, 9 runs (spin-polarised): from 8 s (22 atoms, 4×4×4 k-mesh, light settings) to 50 s (44 atoms, 256 k-points) on 16 vCPUs, summing to 3.3 min.", "r²SCAN+rVV10 relaxation, 3 runs (spin-polarised): from 14 s (22 atoms, 5×5×5 k-mesh, 5 steps) to 69 s (44 atoms, 72 k-points, 10 steps) on 16 vCPUs (AMD EPYC), summing to 2.2 min.", "r²SCAN+rVV10 single point with band energies (44 atoms, 256 k-points, bands at 68 k-points, spin-polarised): 1.7 min on 16 vCPUs (AMD EPYC).", "r²SCAN+rVV10 single point with density of states (44 atoms, 32 k-points, 256-point k-mesh for the density of states, spin-polarised): 85 s on 16 vCPUs (AMD EPYC).", "r²SCAN+rVV10+SOC single point with density of states (44 atoms, 32 k-points, 256-point k-mesh for the density of states): 20 min on 16 vCPUs (AMD EPYC).", "Together these used 7.6 vCPU-hours."]}}